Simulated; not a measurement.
{"material": "amorphous SiO₂/largely crystalline HfO₂ with an oxide layer of 50% Li and 50% Ti", "family": "dipole layers between amorphous silica and largely crystalline hafnia", "design": {"dopant": "Li", "codopant": "Ti", "share": 50}, "added_cations_1e14_per_cm2": {"Li": 3.63, "Ti": 3.63}, "method": "Learned potentials made this structure. NEP89 quenched the two films, and PET-MAD relaxed them, and then, with every mass set to 25 u, melted the middle of the stack at 5000 K, held it at 3200 K for 4.5 ps, cooled it to 1400 K in 9 ps and then to 100 K, and relaxed it. r²SCAN at 500 eV (PAW, Γ point, dipole correction) then relaxed it for up to 12 steps, towards 0.12 eV/Å. Atoms tagged 0 stayed where the potentials put them, and those tagged 2 moved as one body. The undoped stacks' and crystalline oxides' values were calculated beforehand in the DFT code, with the same PAW files. A threshold shift is the vacuum step of a blank, which is the same stack with a layer of HfO₂, less this stack's.", "check_against_measurements": "This method missed its check: for six elements, differences between mean shifts were 0.32 V off, where 0.25 was allowed and predicting no change gives 0.44. That supports a large change's direction, and not its size. The other quantities are unchecked. No measured shift was compared for Li. Measured with Ti alone, in other stacks: about +0.25 V for 1 nm of its oxide (Maeng et al., Applied Physics Letters 96, 082905, 2010).", "limits": "There is no silicon channel, gate metal or fixed charge, and the layer was put at the interface by hand. The potentials have no explicit long-range electrostatics. PET-MAD's energies favour large dipoles more than r²SCAN's do, so it probably exaggerates differences between layers. The slab's free faces can set its gap. The melt's height is fixed by an assumed volume for each oxide, which the added thickness mostly repeats.", "note": "This is one small glass. Its step scatters from glass to glass by 0.6 to 1.2 V, depending on the layer, so only the mean of many is a prediction. A state's shares are as the DFT code divides it among the atoms, and another division would give other shares.", "zero_of_the_shifts": "The blank only adds HfO₂ to HfO₂, which should shift nothing, yet its vacuum step lies 0.26 ± 0.05 V from that of the stack with no layer, for an unknown cause. So the zero of these shifts is unsure by about that much, and those from the blank were mostly more negative than the measured ones.", "threshold_shift_of_all_cells_V": {"mean": -0.652, "standard_error": 0.075, "cells": 128, "mean_from_the_stack_with_no_layer": -0.387}, "r2SCAN": {"vacuum_step_hafnia_less_silica_eV": -0.249, "slab_gap_eV": 2.772, "highest_filled_state_shares": {"O": 0.95, "Si": 0.0, "Hf": 0.04, "Ti": 0.0, "Li": 0.0}, "lowest_empty_state_shares": {"O": 0.19, "Si": 0.0, "Hf": 0.04, "Ti": 0.77, "Li": 0.0}, "threshold_shift_V": -1.369, "largest_force_left_eV_per_angstrom": 0.109, "dopants": {"Li": {"effective_coordination_number": 2.93, "oxygen_bond_angstrom": 1.941, "share_of_its_oxygens_on_Si": 0.9, "share_of_its_oxygens_on_Hf": 0.3}, "Ti": {"effective_coordination_number": 4.44, "oxygen_bond_angstrom": 1.883, "share_of_its_oxygens_on_Si": 0.12, "share_of_its_oxygens_on_Hf": 0.81}}, "Si_O_Si_bridges": 41, "oxygens_on_one_Si": 14, "O_O_bonds": 0}, "structure_from_the_learned_potentials": {"cell_angstrom": [10.5, 10.5, 28.0], "elements": "O O O O Si O Si O O O O O Si O O Si Si Si O Si Si O O O Si O Si O O Si O O O Si O O O O O Si Si O O Si O O O O O Si Si O O O O O O Si Si O Si O O O Si Si O O Si O O Si O O Hf Hf O O O O O O O O O Hf Hf O Hf O Hf Hf Hf Hf O O Hf O Hf O O O O O O O O Hf Hf O Hf Hf Hf O O O Hf O O O O O O Hf O Hf O O O O O O Hf Hf O O O Hf O O O O Hf Hf Ti O Li O O Ti Li Li O Li O O Ti O Ti O O O", "tags": "101100001101111010111001000011101101111100010001011101000000111001010010112112121122211212111222212212111212222211222221211211111212212111122212111111111111111111", "positions_angstrom": [[4.836, 6.898, 10.491], [8.443, 6.073, 7.735], [6.425, 2.883, 13.419], [0.952, 9.628, 12.537], [9.724, 2.888, 8.216], [2.887, 0.908, 7.921], [4.263, 3.494, 6.889], [10.034, 6.24, 5.725], [7.165, 0.689, 14.69], [2.403, 2.204, 10.407], [4.219, 4.968, 6.222], [9.292, 6.428, 10.265], [3.438, 1.865, 9.223], [5.769, 7.114, 13.085], [2.775, 6.881, 16.601], [7.697, 0.242, 5.746], [2.268, 2.752, 11.965], [8.454, 5.959, 6.102], [6.698, 1.995, 10.431], [1.991, 5.78, 11.698], [5.073, 3.769, 13.059], [3.634, 6.554, 8.084], [2.22, 6.694, 5.919], [1.546, 4.232, 11.954], [1.938, 1.7, 6.834], [7.77, 4.581, 5.512], [6.352, 8.117, 6.006], [4.83, 7.526, 5.861], [7.691, 4.341, 9.783], [5.988, 0.557, 10.616], [8.636, 3.046, 11.885], [3.028, 2.708, 6.133], [8.891, 8.772, 8.811], [8.816, 5.385, 9.162], [8.655, 2.882, 7.029], [9.111, 2.037, 9.441], [9.14, 0.344, 11.843], [5.563, 4.822, 11.91], [0.412, 9.344, 10.175], [8.062, 2.845, 10.397], [7.491, 9.409, 8.389], [9.236, 10.458, 5.303], [0.541, 7.594, 7.82], [4.894, 6.336, 12.006], [6.641, 9.567, 5.274], [3.904, 3.24, 8.481], [10.012, 4.357, 8.851], [6.641, 9.894, 9.682], [6.643, 8.289, 7.589], [3.469, 7.1, 9.584], [9.616, 6.716, 11.862], [3.343, 6.145, 12.534], [7.672, 0.173, 7.38], [3.078, 8.633, 9.631], [0.144, 10.117, 7.587], [0.609, 8.67, 5.419], [5.844, 3.1, 6.718], [0.024, 8.908, 8.668], [0.727, 7.261, 6.22], [7.322, 1.73, 5.194], [9.538, 7.869, 17.943], [3.417, 0.16, 13.211], [2.353, 6.053, 10.156], [1.306, 0.767, 5.662], [0.179, 10.134, 5.957], [10.092, 9.573, 11.659], [0.671, 2.4, 7.635], [0.745, 6.693, 12.105], [3.73, 6.478, 6.486], [7.495, 7.1, 5.46], [4.535, 0.824, 9.837], [7.357, 3.101, 6.1], [5.952, 0.178, 12.171], [10.112, 8.83, 19.162], [7.449, 7.077, 22.378], [1.216, 3.326, 18.558], [2.068, 9.479, 15.186], [8.597, 1.827, 22.806], [5.373, 6.794, 16.908], [8.923, 3.578, 20.993], [10.377, 1.906, 19.278], [7.546, 5.234, 18.606], [3.346, 5.324, 22.803], [0.949, 3.574, 20.8], [0.91, 8.826, 22.758], [0.683, 0.061, 18.617], [6.205, 7.134, 15.043], [8.598, 8.825, 22.806], [6.211, 3.632, 18.688], [6.198, 3.579, 20.793], [8.446, 9.981, 16.021], [8.439, 1.519, 13.327], [6.288, 7.051, 18.683], [7.449, 3.577, 22.379], [3.352, 8.831, 22.802], [6.156, 8.828, 22.747], [4.788, 8.829, 21.273], [7.914, 7.927, 18.118], [10.04, 8.828, 21.284], [3.352, 1.828, 22.802], [9.906, 8.767, 16.665], [3.668, 3.577, 20.985], [1.725, 1.56, 15.456], [4.921, 4.565, 14.472], [5.018, 3.791, 17.073], [3.673, 7.078, 20.993], [4.933, 8.91, 15.098], [4.788, 1.829, 21.272], [7.452, 0.076, 22.379], [0.908, 1.829, 22.761], [10.04, 1.828, 21.285], [2.202, 3.576, 22.383], [3.222, 8.795, 16.568], [7.064, 0.004, 17.454], [8.921, 7.08, 20.988], [6.152, 5.328, 22.75], [2.202, 7.077, 22.383], [6.199, 7.076, 20.791], [0.951, 7.08, 20.799], [4.982, 5.334, 19.121], [3.672, 0.08, 20.986], [2.108, 9.389, 18.061], [7.638, 8.37, 15.167], [2.207, 0.077, 22.384], [2.575, 3.621, 16.782], [3.526, 5.331, 17.485], [7.494, 3.092, 17.152], [10.338, 3.555, 17.01], [4.249, 0.203, 17.19], [0.904, 5.332, 22.751], [2.195, 1.598, 18.2], [8.594, 5.33, 22.802], [4.786, 5.327, 21.275], [6.23, 3.331, 15.509], [6.156, 1.83, 22.746], [7.349, 5.253, 15.563], [9.903, 6.303, 17.751], [8.716, 4.838, 17.005], [5.184, 8.792, 19.045], [8.925, 0.077, 20.993], [0.95, 0.076, 20.803], [6.2, 0.076, 20.793], [5.21, 0.129, 14.108], [10.036, 5.33, 21.278], [3.2, 1.91, 16.552], [1.32, 1.854, 12.859], [3.99, 9.816, 8.664], [5.304, 1.833, 19.117], [9.212, 8.276, 12.024], [10.387, 1.974, 15.743], [2.204, 9.376, 11.07], [7.528, 4.651, 12.393], [8.938, 5.67, 12.81], [9.962, 4.093, 12.997], [2.202, 5.018, 18.875], [3.805, 2.943, 12.509], [1.756, 0.162, 13.84], [9.24, 2.949, 14.582], [5.6, 0.069, 18.443], [4.69, 1.816, 15.254], [9.759, 0.486, 14.576], [9.91, 0.825, 17.047]]}, "structure_after_r2SCAN": {"cell_angstrom": [10.5, 10.5, 28.0], "elements": "O O O O Si O Si O O O O O Si O O Si Si Si O Si Si O O O Si O Si O O Si O O O Si O O O O O Si Si O O Si O O O O O Si Si O O O O O O Si Si O Si O O O Si Si O O Si O O Si O O Hf Hf O O O O O O O O O Hf Hf O Hf O Hf Hf Hf Hf O O Hf O Hf O O O O O O O O Hf Hf O Hf Hf Hf O O O Hf O O O O O O Hf O Hf O O O O O O Hf Hf O O O Hf O O O O Hf Hf Ti O Li O O Ti Li Li O Li O O Ti O Ti O O O", "tags": "101100001101111010111001000011101101111100010001011101000000111001010010112112121122211212111222212212111212222211222221211211111212212111122212111111111111111111", "positions_angstrom": [[4.684, 6.926, 10.478], [8.443, 6.073, 7.735], [6.322, 2.815, 13.269], [0.844, 9.543, 12.538], [9.724, 2.888, 8.216], [2.887, 0.908, 7.921], [4.263, 3.494, 6.889], [10.034, 6.24, 5.725], [6.998, 0.67, 14.673], [2.318, 2.155, 10.33], [4.219, 4.968, 6.222], [9.22, 6.401, 10.27], [3.428, 1.859, 9.215], [5.674, 7.015, 12.996], [2.655, 6.668, 16.423], [7.697, 0.242, 5.746], [2.163, 2.696, 11.886], [8.454, 5.959, 6.102], [6.667, 1.974, 10.338], [1.854, 5.742, 11.656], [4.96, 3.694, 12.957], [3.634, 6.554, 8.084], [2.22, 6.694, 5.919], [1.455, 4.173, 11.839], [1.938, 1.7, 6.834], [7.77, 4.581, 5.512], [6.352, 8.117, 6.006], [4.83, 7.526, 5.861], [7.659, 4.307, 9.723], [5.974, 0.541, 10.589], [8.554, 3.02, 11.846], [3.028, 2.708, 6.133], [8.888, 8.766, 8.797], [8.794, 5.364, 9.15], [8.655, 2.882, 7.029], [9.118, 2.023, 9.427], [9.056, 0.312, 11.749], [5.393, 4.755, 11.787], [0.378, 9.331, 10.18], [8.032, 2.817, 10.346], [7.491, 9.409, 8.389], [9.236, 10.458, 5.303], [0.541, 7.594, 7.82], [4.748, 6.27, 11.948], [6.641, 9.567, 5.274], [3.904, 3.24, 8.481], [10.012, 4.357, 8.851], [6.616, 9.871, 9.668], [6.643, 8.289, 7.589], [3.339, 7.13, 9.554], [9.48, 6.682, 11.877], [3.209, 6.086, 12.494], [7.672, 0.173, 7.38], [2.957, 8.668, 9.559], [0.144, 10.117, 7.587], [0.609, 8.67, 5.419], [5.844, 3.1, 6.718], [0.024, 8.908, 8.668], [0.727, 7.261, 6.22], [7.322, 1.73, 5.194], [9.442, 7.683, 17.762], [3.376, -0.014, 12.99], [2.186, 6.123, 10.124], [1.306, 0.767, 5.662], [0.179, 10.134, 5.957], [10.009, 9.536, 11.626], [0.671, 2.4, 7.635], [0.596, 6.585, 12.159], [3.73, 6.478, 6.486], [7.495, 7.1, 5.46], [4.499, 0.804, 9.852], [7.357, 3.101, 6.1], [6.002, 0.186, 12.152], [10.011, 8.63, 18.993], [7.356, 6.871, 22.222], [1.143, 3.123, 18.432], [2.108, 9.388, 15.079], [8.504, 1.621, 22.65], [5.243, 6.661, 16.779], [8.83, 3.373, 20.837], [10.289, 1.706, 19.121], [7.463, 5.046, 18.436], [3.254, 5.118, 22.647], [0.856, 3.368, 20.644], [0.817, 8.621, 22.602], [0.603, -0.149, 18.48], [6.134, 6.972, 14.94], [8.505, 8.619, 22.65], [6.137, 3.437, 18.54], [6.105, 3.373, 20.637], [8.339, 9.843, 15.896], [8.249, 1.438, 13.224], [6.203, 6.848, 18.543], [7.356, 3.371, 22.223], [3.26, 8.625, 22.646], [6.064, 8.623, 22.591], [4.696, 8.623, 21.117], [7.818, 7.722, 17.946], [9.948, 8.622, 21.128], [3.259, 1.622, 22.646], [9.793, 8.591, 16.485], [3.575, 3.371, 20.829], [1.587, 1.404, 15.332], [4.834, 4.46, 14.378], [4.968, 3.642, 16.923], [3.58, 6.872, 20.837], [4.848, 8.742, 14.994], [4.695, 1.623, 21.116], [7.359, -0.13, 22.223], [0.815, 1.623, 22.605], [9.947, 1.622, 21.129], [2.109, 3.37, 22.227], [3.187, 8.561, 16.463], [6.992, -0.182, 17.365], [8.828, 6.874, 20.832], [6.059, 5.122, 22.594], [2.109, 6.871, 22.228], [6.106, 6.87, 20.635], [0.858, 6.874, 20.643], [4.899, 5.136, 18.971], [3.579, -0.126, 20.83], [2.029, 9.184, 17.913], [7.527, 8.262, 15.009], [2.114, -0.129, 22.228], [2.519, 3.409, 16.649], [3.437, 5.143, 17.331], [7.42, 2.89, 17.009], [10.275, 3.366, 16.884], [4.186, 0.016, 17.041], [0.812, 5.126, 22.595], [2.12, 1.39, 18.086], [8.502, 5.124, 22.646], [4.693, 5.121, 21.119], [6.154, 3.15, 15.381], [6.063, 1.624, 22.59], [7.247, 5.092, 15.447], [9.812, 6.118, 17.561], [8.636, 4.642, 16.843], [5.088, 8.593, 18.895], [8.832, -0.129, 20.837], [0.858, -0.13, 20.648], [6.107, -0.129, 20.637], [5.103, -0.022, 14.041], [9.943, 5.125, 21.122], [3.089, 1.697, 16.438], [1.253, 1.76, 12.777], [3.904, 9.835, 8.619], [5.198, 1.649, 18.959], [9.11, 8.253, 11.992], [10.253, 1.811, 15.62], [2.216, 9.466, 11.1], [7.36, 4.622, 12.266], [8.727, 5.659, 12.798], [9.741, 4.066, 13.03], [2.12, 4.826, 18.721], [3.697, 2.861, 12.425], [1.747, 0.067, 13.751], [9.066, 2.846, 14.511], [5.512, -0.122, 18.327], [4.533, 1.667, 15.104], [9.561, 0.381, 14.448], [9.829, 0.636, 16.912]]}, "run_times": ["melt and quench of 2 cells with the learned potential PET-MAD, 64 runs (162 atoms): 2,114 to 5,623 s each on 4 vCPUs (AMD EPYC, Intel Xeon).", "r²SCAN relaxation, 128 runs (162 atoms): 72 to 1,006 s each on 16 vCPUs (AMD EPYC, Intel Xeon).", "HSE06 single point, 4 runs (162 atoms): 407 to 1,090 s each on 16 vCPUs (AMD EPYC, Intel Xeon)."]}